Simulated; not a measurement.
{"material": "amorphous SiO₂/largely crystalline HfO₂ with an oxide layer of 50% Be and 50% Ga", "family": "dipole layers between amorphous silica and largely crystalline hafnia", "design": {"dopant": "Be", "codopant": "Ga", "share": 50}, "added_cations_1e14_per_cm2": {"Be": 3.63, "Ga": 3.63}, "method": "Learned potentials made this structure. NEP89 quenched the two films, and PET-MAD relaxed them, and then, with every mass set to 25 u, melted the middle of the stack at 5000 K, held it at 3200 K for 4.5 ps, cooled it to 1400 K in 9 ps and then to 100 K, and relaxed it. r²SCAN at 500 eV (PAW, Γ point, dipole correction) then relaxed it for up to 12 steps, towards 0.12 eV/Å. Atoms tagged 0 stayed where the potentials put them, and those tagged 2 moved as one body. The undoped stacks' and crystalline oxides' values were calculated beforehand in the DFT code, with the same PAW files. A threshold shift is the vacuum step of a blank, which is the same stack with a layer of HfO₂, less this stack's.", "check_against_measurements": "This method missed its check: for six elements, differences between mean shifts were 0.32 V off, where 0.25 was allowed and predicting no change gives 0.44. That supports a large change's direction, and not its size. The other quantities are unchecked. No measured shift was compared for Be. No measured shift was compared for Ga.", "limits": "There is no silicon channel, gate metal or fixed charge, and the layer was put at the interface by hand. The potentials have no explicit long-range electrostatics. PET-MAD's energies favour large dipoles more than r²SCAN's do, so it probably exaggerates differences between layers. The slab's free faces can set its gap. The melt's height is fixed by an assumed volume for each oxide, which the added thickness mostly repeats.", "note": "This is one small glass. Its step scatters from glass to glass by 0.6 to 1.2 V, depending on the layer, so only the mean of many is a prediction. A state's shares are as the DFT code divides it among the atoms, and another division would give other shares.", "zero_of_the_shifts": "The blank only adds HfO₂ to HfO₂, which should shift nothing, yet its vacuum step lies 0.26 ± 0.05 V from that of the stack with no layer, for an unknown cause. So the zero of these shifts is unsure by about that much, and those from the blank were mostly more negative than the measured ones.", "threshold_shift_of_all_cells_V": {"mean": 0.03, "standard_error": 0.076, "cells": 126, "mean_from_the_stack_with_no_layer": 0.293}, "r2SCAN": {"vacuum_step_hafnia_less_silica_eV": -1.942, "slab_gap_eV": 3.829, "highest_filled_state_shares": {"Si": 0.04, "O": 0.94, "Hf": 0.0, "Ga": 0.0, "Be": 0.02}, "lowest_empty_state_shares": {"Si": 0.01, "O": 0.41, "Hf": 0.57, "Ga": 0.01, "Be": 0.0}, "threshold_shift_V": 0.694, "largest_force_left_eV_per_angstrom": 3.566, "dopants": {"Be": {"effective_coordination_number": 3.36, "oxygen_bond_angstrom": 1.63, "share_of_its_oxygens_on_Si": 0.5, "share_of_its_oxygens_on_Hf": 0.5}, "Ga": {"effective_coordination_number": 4.12, "oxygen_bond_angstrom": 1.863, "share_of_its_oxygens_on_Si": 0.41, "share_of_its_oxygens_on_Hf": 0.71}}, "Si_O_Si_bridges": 40, "oxygens_on_one_Si": 17, "O_O_bonds": 0}, "structure_from_the_learned_potentials": {"cell_angstrom": [10.5, 10.5, 28.0], "elements": "Si O O O O O O Si O Si O O Si O Si Si O O O O O O O Si O Si Si Si O Si O O Si O Si O O O Si Si O O O O O O Si Si O O O O O O Si Si O O O O O Si Si O O O O Si O Si O Si Hf O O Hf O O Hf Hf Hf O O Hf O O Hf O O O O O O Hf Hf O O Hf O O O O O O O O Hf O O Hf O O Hf Hf O O Hf O O O O O O Hf O Hf O O O Hf O O O Hf Hf Hf Hf O O O O O Hf Hf O O Ga O O Ga O Ga O O Be O Be Be Ga O Be O", "tags": "111010101010111010011001010101100011111010010110000111001101001101000001211112221112221121212212111211121112221221221211222121111212212121212222111111111111111111", "positions_angstrom": [[5.32, 6.969, 13.956], [2.153, 1.665, 12.409], [0.877, 5.82, 12.689], [4.388, 4.452, 6.091], [4.215, 8.749, 10.05], [7.135, 4.186, 6.024], [8.727, 7.476, 11.995], [8.097, 5.47, 6.399], [7.176, 2.228, 12.148], [2.338, 1.19, 5.835], [6.308, 1.634, 9.782], [5.652, 2.505, 7.468], [5.426, 7.738, 9.685], [7.715, 5.986, 10.246], [4.476, 5.218, 11.428], [0.326, 8.301, 8.46], [7.401, 5.821, 17.436], [5.387, 7.601, 8.069], [7.51, 8.94, 7.002], [4.676, 1.374, 11.768], [4.343, 7.603, 15.302], [2.685, 3.723, 7.803], [7.8, 0.941, 7.593], [10.338, 3.76, 10.211], [9.202, 10.196, 5.447], [5.896, 2.32, 11.221], [0.176, 9.542, 5.778], [0.099, 4.446, 13.172], [9.549, 5.746, 5.698], [3.154, 1.173, 11.258], [1.9, 5.607, 17.137], [5.148, 8.707, 5.807], [6.307, 1.23, 8.24], [0.181, 9.492, 7.392], [2.673, 8.668, 10.494], [5.056, 6.375, 10.448], [9.514, 8.071, 9.474], [6.888, 8.346, 10.134], [7.6, 4.787, 9.179], [5.132, 10.328, 6.063], [6.726, 6.377, 14.4], [1.743, 5.409, 5.863], [5.978, 4.854, 8.305], [2.982, 4.797, 11.149], [0.517, 6.892, 7.67], [3.191, 1.734, 9.727], [4.412, 9.189, 14.56], [0.481, 6.482, 6.096], [0.49, 7.967, 5.31], [2.345, 2.781, 5.378], [3.814, 0.568, 5.518], [5.459, 8.556, 13.462], [1.655, 8.722, 9.252], [0.485, 5.22, 10.148], [2.765, 4.144, 6.233], [6.256, 7.944, 6.738], [8.674, 3.642, 9.79], [1.081, 8.327, 16.796], [8.501, 5.274, 7.975], [5.456, 3.9, 11.194], [6.557, 0.323, 5.4], [7.849, 10.387, 6.331], [8.467, 7.056, 18.052], [2.541, 10.099, 11.31], [1.267, 0.123, 5.206], [0.801, 2.701, 9.349], [5.297, 0.058, 7.689], [2.272, 2.344, 8.548], [1.971, 1.234, 7.419], [5.749, 4.013, 6.914], [7.004, 6.656, 6.119], [8.278, 7.514, 10.407], [9.942, 2.196, 22.359], [9.731, 2.503, 16.714], [1.716, 2.468, 17.185], [0.568, 5.643, 18.677], [4.595, 3.958, 19.028], [3.544, 3.945, 22.786], [2.101, 7.444, 21.264], [4.692, 5.693, 22.352], [3.151, 3.988, 17.598], [9.579, 0.267, 18.418], [3.69, 9.256, 17.381], [9.94, 5.695, 22.368], [5.942, 5.694, 20.767], [5.984, 0.443, 22.733], [0.273, 2.035, 18.542], [1.863, 4.011, 19.18], [8.792, 7.447, 22.794], [4.796, 0.04, 15.425], [8.795, 0.452, 22.794], [7.069, 0.538, 19.236], [8.793, 3.944, 22.789], [4.69, 9.191, 22.358], [0.291, 9.028, 18.597], [0.691, 9.189, 20.782], [6.802, 9.902, 17.214], [8.355, 3.886, 17.372], [9.732, 7.223, 19.188], [0.735, 3.947, 22.732], [7.183, 7.523, 19.079], [0.893, 3.779, 14.428], [8.97, 10.021, 12.301], [3.219, 9.192, 20.97], [1.85, 7.434, 19.069], [1.625, 0.318, 18.719], [3.16, 7.299, 17.287], [8.471, 2.197, 20.97], [0.735, 0.446, 22.732], [7.357, 7.446, 21.26], [2.222, 7.366, 11.342], [3.543, 7.444, 22.785], [9.942, 9.195, 22.369], [5.736, 5.716, 18.664], [8.47, 9.198, 20.983], [3.216, 5.694, 20.969], [8.578, 1.186, 13.062], [0.698, 2.194, 20.777], [4.482, 0.596, 18.854], [6.937, 2.326, 16.998], [0.69, 5.698, 20.78], [3.222, 2.193, 20.976], [5.984, 3.95, 22.732], [5.699, 2.233, 18.674], [3.544, 0.442, 22.788], [3.048, 0.678, 17.044], [9.686, 6.009, 17.057], [0.617, 8.716, 12.913], [10.324, 3.41, 11.878], [7.358, 0.447, 21.266], [4.631, 7.437, 18.764], [8.469, 5.697, 20.979], [5.983, 7.44, 22.728], [5.462, 9.368, 18.681], [7.355, 3.947, 21.26], [1.467, 0.038, 13.377], [4.69, 2.194, 22.365], [2.974, 9.402, 13.971], [5.944, 2.2, 20.782], [7.139, 3.871, 19.053], [0.734, 7.446, 22.742], [5.944, 9.19, 20.775], [2.106, 3.943, 21.26], [2.107, 0.443, 21.261], [8.958, 8.443, 17.27], [4.257, 2.327, 17.03], [8.326, 6.432, 13.549], [9.286, 7.799, 14.391], [10.372, 1.207, 14.001], [6.483, 0.721, 15.927], [9.789, 3.924, 18.788], [10.084, 7.615, 15.95], [9.11, 4.832, 13.743], [4.608, 5.926, 12.956], [8.026, 10.484, 18.151], [1.866, 0.755, 15.407], [1.683, 5.616, 11.078], [1.203, 7.348, 12.509], [0.6, 2.255, 15.365], [7.624, 0.716, 14.633], [9.521, 8.682, 12.843], [4.4, 5.575, 17.104]]}, "structure_after_r2SCAN": {"cell_angstrom": [10.5, 10.5, 28.0], "elements": "Si O O O O O O Si O Si O O Si O Si Si O O O O O O O Si O Si Si Si O Si O O Si O Si O O O Si Si O O O O O O Si Si O O O O O O Si Si O O O O O Si Si O O O O Si O Si O Si Hf O O Hf O O Hf Hf Hf O O Hf O O Hf O O O O O O Hf Hf O O Hf O O O O O O O O Hf O O Hf O O Hf Hf O O Hf O O O O O O Hf O Hf O O O Hf O O O Hf Hf Hf Hf O O O O O Hf Hf O O Ga O O Ga O Ga O O Be O Be Be Ga O Be O", "tags": "111010101010111010011001010101100011111010010110000111001101001101000001211112221112221121212212111211121112221221221211222121111212212121212222111111111111111111", "positions_angstrom": [[5.316, 6.917, 13.613], [2.112, 1.665, 12.326], [0.927, 5.714, 12.502], [4.388, 4.452, 6.091], [4.25, 8.729, 10.093], [7.135, 4.186, 6.024], [8.865, 7.529, 11.933], [8.097, 5.47, 6.399], [7.274, 2.145, 12.048], [2.338, 1.19, 5.835], [6.305, 1.554, 9.785], [5.652, 2.505, 7.468], [5.453, 7.73, 9.678], [7.781, 5.95, 10.269], [4.442, 5.153, 11.27], [0.326, 8.301, 8.46], [7.933, 5.87, 16.893], [5.387, 7.601, 8.069], [7.51, 8.94, 7.002], [4.676, 1.322, 11.762], [4.39, 7.693, 14.838], [2.685, 3.723, 7.803], [7.8, 0.941, 7.593], [10.256, 3.712, 10.128], [9.202, 10.196, 5.447], [5.914, 2.252, 11.215], [0.176, 9.542, 5.778], [0.128, 4.425, 13.102], [9.549, 5.746, 5.698], [3.15, 1.178, 11.214], [2.313, 5.668, 16.586], [5.148, 8.707, 5.807], [6.307, 1.23, 8.24], [0.181, 9.492, 7.392], [2.684, 8.678, 10.444], [5.125, 6.334, 10.392], [9.53, 8.102, 9.456], [6.931, 8.31, 10.112], [7.569, 4.789, 9.157], [5.132, 10.328, 6.063], [6.668, 6.23, 14.073], [1.743, 5.409, 5.863], [5.978, 4.854, 8.305], [2.953, 4.823, 10.863], [0.517, 6.892, 7.67], [3.233, 1.81, 9.715], [4.562, 9.246, 13.988], [0.481, 6.482, 6.096], [0.49, 7.967, 5.31], [2.345, 2.781, 5.378], [3.814, 0.568, 5.518], [5.567, 8.434, 12.966], [1.729, 8.609, 9.16], [0.382, 5.169, 10.068], [2.765, 4.144, 6.233], [6.256, 7.944, 6.738], [8.607, 3.576, 9.722], [1.504, 8.553, 16.346], [8.501, 5.274, 7.975], [5.431, 3.824, 11.129], [6.557, 0.323, 5.4], [7.849, 10.387, 6.331], [8.943, 7.203, 17.467], [2.418, 10.165, 11.076], [1.267, 0.123, 5.206], [0.77, 2.654, 9.341], [5.297, 0.058, 7.689], [2.272, 2.344, 8.548], [1.971, 1.234, 7.419], [5.749, 4.013, 6.914], [7.004, 6.656, 6.119], [8.326, 7.488, 10.38], [10.359, 2.228, 21.792], [10.022, 2.435, 16.342], [2.07, 2.539, 16.725], [0.95, 5.736, 18.095], [5.051, 4.001, 18.443], [3.961, 3.977, 22.219], [2.518, 7.476, 20.697], [5.109, 5.725, 21.785], [3.565, 4.048, 17.062], [10.038, 0.381, 18.019], [4.096, 9.302, 16.934], [10.357, 5.727, 21.801], [6.359, 5.726, 20.2], [6.401, 0.475, 22.166], [0.646, 2.127, 18.093], [2.283, 4.086, 18.638], [9.209, 7.479, 22.228], [5.07, 0.047, 14.845], [9.212, 0.484, 22.227], [7.515, 0.452, 18.641], [9.21, 3.976, 22.222], [5.108, 9.223, 21.791], [0.688, 9.139, 18.108], [1.108, 9.221, 20.216], [7.115, 9.865, 16.6], [8.685, 3.862, 16.758], [10.123, 7.266, 18.686], [1.152, 3.979, 22.165], [7.6, 7.575, 18.488], [1.12, 3.848, 14.227], [10.053, 10.041, 12.241], [3.636, 9.224, 20.403], [2.257, 7.477, 18.547], [2.079, 0.41, 18.3], [3.548, 7.359, 16.83], [8.888, 2.229, 20.403], [1.152, 0.478, 22.165], [7.774, 7.478, 20.694], [2.189, 7.473, 11.398], [3.96, 7.476, 22.218], [10.36, 9.227, 21.802], [6.191, 5.778, 18.075], [8.887, 9.23, 20.416], [3.633, 5.726, 20.402], [8.936, 1.218, 12.642], [1.115, 2.226, 20.21], [4.896, 0.636, 18.36], [7.254, 2.329, 16.323], [1.107, 5.73, 20.214], [3.639, 2.225, 20.409], [6.402, 3.982, 22.166], [6.1, 2.233, 18.084], [3.961, 0.474, 22.222], [3.398, 0.671, 16.595], [10.186, 6.408, 16.429], [0.77, 8.256, 13.671], [10.184, 3.354, 11.844], [7.775, 0.479, 20.699], [5.061, 7.451, 18.252], [8.886, 5.729, 20.412], [6.4, 7.472, 22.161], [5.884, 9.403, 18.141], [7.772, 3.979, 20.694], [1.397, -0.001, 13.188], [5.108, 2.226, 21.798], [3.148, 9.53, 13.396], [6.362, 2.232, 20.215], [7.571, 3.831, 18.455], [1.151, 7.478, 22.175], [6.362, 9.222, 20.208], [2.523, 3.975, 20.693], [2.524, 0.475, 20.695], [9.378, 8.756, 16.93], [4.588, 2.33, 16.515], [8.355, 6.504, 13.52], [8.96, 8.07, 14.311], [10.455, 1.379, 13.877], [6.802, 0.651, 15.316], [10.188, 4.085, 18.144], [10.592, 7.938, 15.27], [9.239, 4.918, 13.844], [4.456, 5.828, 12.8], [8.52, 10.286, 17.528], [2.054, 0.679, 15.082], [1.604, 5.545, 10.952], [1.398, 7.176, 12.668], [0.98, 2.291, 15.088], [7.941, 0.384, 14.006], [9.697, 8.574, 12.925], [4.832, 5.639, 16.551]]}, "run_times": ["melt and quench of 2 cells with the learned potential PET-MAD, 64 runs (162 atoms): 2,162 to 5,181 s each on 4 vCPUs (AMD EPYC, Intel Xeon).", "r²SCAN relaxation, 127 runs (162 atoms): 99 to 544 s each on 16 vCPUs (AMD EPYC, Intel Xeon).", "HSE06 single point, 4 runs (162 atoms): 390 to 727 s each on 16 vCPUs (AMD EPYC, Intel Xeon)."]}